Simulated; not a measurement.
{"formula": "In2MoO4(TeO3)2", "space_group": "P2_1/c", "property": "point defect", "of": {"defect": "interstitial H"}, "method": {"name": "HSE06 supercell at one k-point, with the atoms held where r²SCAN+rVV10 left them after a search in PBEsol, and corrected for its size", "program": "VASP 6.6.1, with our DFT code for the band gap and the permittivities, and pydefect 0.10.1 for the correction", "known_error": "Hydrogen's levels were 0.09 eV from measured ones on average in eight semiconductors, though in wide gaps it came out deep where a shallow state is also seen."}, "notes": ["Charges from +1 to −1 were calculated, in a supercell of 120 atoms whose images lie 10.7 Å apart. There, at one mean-value k-point, away from Γ, VASP relaxed eleven defect structures with PBEsol, and then, with r²SCAN+rVV10, the best at each charge that the defect held. A relaxation stops, often at its first step in the second functional, once it is predicted to gain under 4 meV more in the first or 8 meV in the second, and that gain is counted. One that runs out of steps may have up to 50 meV left. The size correction (after Kumagai and Oba) uses a static permittivity of 11.9 to 19.5 by axis.", "VASP then ran HSE06 on three of the defect's structures and on the perfect cell, with the atoms held. Those are the states that were stable in r²SCAN or might become so, and the hybrid hasn't tested any other charge. The valence-band top is the perfect cell's highest level, moved by r²SCAN's step from its k-point to the true top, and the gap of 3.9 eV is HSE06's by our DFT code. These values leave out spin–orbit coupling, which hardly changes the ground state's gap.", "Only its likeliest places were calculated, so a lower one may have been missed. Only the nearest neighbours are listed, so longer bonds may be left out.", "In such a compound of Mo, HSE06's gap may be too wide as well as too narrow, and the levels' depths err with it.", "The remaining notes are on the crystal's structure and ground state.", "In a wide-gap oxide of Ti, V, Nb, Ta, Mo or W, the gap in r²SCAN+rVV10 is typically 0 to 15% below the measured edge of absorption, by our tests."], "values": {"host_band_gap_eV": 3.92, "stable_charges": [1, 0], "transition_levels": [{"charges": "+1/0", "above_valence_band_eV": 2.57, "below_conduction_band_eV": 1.35}]}, "structure": {"cell": {"a": 11.97, "b": 5.342, "c": 16.881, "beta": 131.83}, "sites": [["In", "4e", 0.0312, 0.2079, 0.1863], ["In", "4e", 0.1811, 0.7408, 0.1252], ["Mo", "4e", 0.3304, 0.7303, 0.3924], ["Te", "4e", 0.1879, 0.1945, 0.4657], ["Te", "4e", 0.3923, 0.2346, 0.7649], ["O", "4e", 0.0163, 0.1044, 0.9153], ["O", "4e", 0.0824, 0.0486, 0.3256], ["O", "4e", 0.1023, 0.5926, 0.9791], ["O", "4e", 0.189, 0.5306, 0.3732], ["O", "4e", 0.2067, 0.0759, 0.7186], ["O", "4e", 0.2549, 0.5686, 0.779], ["O", "4e", 0.2757, 0.0848, 0.134], ["O", "4e", 0.393, 0.5825, 0.9989], ["O", "4e", 0.3973, 0.5571, 0.2021], ["O", "4e", 0.48, 0.5783, 0.418]], "relaxed_in": "r²SCAN+rVV10", "starting_structure": "a measured one from the Crystallography Open Database"}, "ground_state": {"method": "r²SCAN+rVV10", "program": "our DFT code", "energy_above_hull_meV_per_atom": 0, "magnetic_order": "none"}, "notes_on_the_results": {"notes": ["As the Fermi level rises through the gap, the defect's charge goes from +1 to 0. (+1/0) lies 2.57 eV above the valence-band top and 1.35 eV below the conduction-band bottom. No negative state was found to be stable in the gap (though the crossing (0/−1) lies only 0.32 eV inside the conduction band).", "Counting from the valence-band top, the study from r²SCAN+rVV10's energies, in the same gap, has (+1/0) at 2.66 eV; (0/−1) at 3.79 eV.", "At a charge of +1, it has 2 O at 1.15 to 1.23 Å. At a charge of 0, with one unpaired electron and 84% of the atoms' spin on one Mo, it has 1 O at 0.98 Å."]}, "run_times": {"this_property": ["Our DFT code, r²SCAN single point, 2 runs (60 atoms): 42 s (60 k-points) and 2.1 min (12 k-points) on 16 vCPUs (Intel Xeon).", "Our DFT code, r²SCAN single point with band energies, 4 runs (60 atoms): from 67 s (12 k-points, bands at 37 k-points) to 91 s (12 k-points, bands at 20 k-points) on 16 vCPUs (Intel Xeon), summing to 5.1 min.", "Our DFT code, HSE06 single point with band energies (60 atoms, 8 k-points, bands at 1 k-point): 3.9 min on 32 vCPUs (Intel Xeon).", "Our DFT code, r²SCAN DFPT Γ-point phonons, permittivity and Born charges with their ground state (60 atoms, 12 k-points, 144-point k-mesh for the field's response in a reduced basis): 2.1 h on 32 vCPUs (Intel Xeon).", "pydefect, finite-size charge corrections, 13 runs: 2 to 3 s each on 4 vCPUs (Intel Xeon), summing to 31 s.", "Its runs, timed or not, include those on the perfect crystal, and the semilocal search for the defect's structures."]}}